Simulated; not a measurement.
{"formula": "Ac2Ni2In", "space_group": "Cmmm", "property": "relaxed structure and formation energy", "method": {"name": "r²SCAN", "program": "our DFT code", "known_error": "On alloys and other crystals with few anions or none in our tests, it missed measured formation enthalpies by 0.05 eV per atom and volumes by 1.5% on average."}, "notes": ["A learned potential took the relaxation's first steps, and DFT finished it. No distortion of lower symmetry was looked for, except any that an order of spins or orbitals brings, so the crystal may be unstable against one.", "The values with spin–orbit coupling rest on a further run, with no atom moved. All the others leave it out. In our tests on six compounds, our DFT code and VASP differed by 0.01 eV per atom on average in the coupling's effect on the formation energy.", "The hull is built from a list of measured and predicted phases of these elements, in the same method. Most of those were relaxed by a learned potential and then loosely by DFT, which in a few left the potential's cell as it was.", "In our tests the cohesive energies of 22 transition metals missed by 0.4 eV per atom on average, and a compound carries its elements' errors in proportion.", "The states at the Fermi level are averaged over about 0.1 eV.", "The formation energy is relative to fcc Ac, ferromagnetic fcc Ni and tetragonal In.", "Actinium has no stable isotope, so this crystal is radioactive."], "structure": {"cell": {"a": 4.118, "b": 15.158, "c": 4.102}, "sites": [["Ac", "4i", 0, 0.136, 0], ["Ni", "4j", 0, 0.2935, 0.5], ["In", "2c", 0.5, 0, 0.5]], "relaxed_in": "r²SCAN", "before_relaxation": {"source": "a calculated one from the Open Quantum Materials Database", "space_group": "Cmmm", "cell": {"a": 4.147, "b": 15.231, "c": 4.065}, "sites": [["Ac", "4i", 0, 0.1375, 0], ["Ni", "4j", 0, 0.2962, 0.5], ["In", "2c", 0.5, 0, 0.5]]}}, "values": {"formation_energy_eV_per_atom": -0.366, "energy_above_hull_meV_per_atom": 6, "cohesive_energy_eV_per_atom": 4.12, "band_gap_eV": 0.0, "states_at_fermi_level_per_eV_per_atom": 0.66, "unenhanced_sommerfeld_coefficient_mJ_per_K2_per_mol_of_atoms": 1.55, "density_g_per_cm3": 8.9, "volume_Å3_per_atom": 25.61, "magnetic_order": "none", "formation_energy_with_spin_orbit_eV_per_atom": -0.379, "band_gap_with_spin_orbit_eV": 0.0, "states_at_fermi_level_with_spin_orbit_per_eV_per_atom": 0.66, "dimensions_of_bonding": 3, "is_polar": false, "nearest_neighbours_Å": {"Ni–Ni": 2.44, "Ac–Ni": 3.1, "Ni–In": 3.13}, "neighbours": {"Ac": "6 Ni (4 at 3.10 and 2 at 3.15 Å), 4 In at 3.56 Å and 7 Ac (2 at 4.02, 2 at 4.10 and 3 at 4.12 Å)", "Ni": "2 Ni at 2.44 Å (115° apart), 6 Ac (4 at 3.10 and 2 at 3.15 Å) and 1 In at 3.13 Å", "In": "2 Ni at 3.13 Å (180° apart) and 8 Ac at 3.56 Å"}, "lowest_mixture_of_other_formulas": [{"formula": "AcNiIn", "space_group": "C2/m", "share_of_atoms": 0.6, "formation_energy_eV_per_atom": -0.469, "structure_is_from": "OQMD"}, {"formula": "AcNi", "space_group": "P6_3/mmc", "share_of_atoms": 0.4, "formation_energy_eV_per_atom": -0.227, "structure_is_by_analogy": true}], "energy_above_that_mixture_meV_per_atom": 6}, "notes_on_the_results": {"notes": ["Another structure of this formula, one built by analogy with a form of La₂Ni₂In, in space group Pbam, lies 7 meV per atom above the crystal.", "The relaxed crystal is itself among the listed phases, one built by analogy with a form of Sm₂Ni₂In.", "No lower state came from starting with parallel or opposed spins."]}, "run_times": {"relaxation_and_ground_state": ["The learned potential PET-OMat, first guess at the structure, which DFT may not use (5 atoms): 22 s on 4 vCPUs (AMD EPYC).", "Our DFT code, r²SCAN single point, 12 runs: from 11 s (5 atoms, 280 k-points, light settings) to 2.0 min (5 atoms, 280 k-points, spin-polarised, light settings) on 4 vCPUs (Intel Xeon), summing to 11 min.", "Our DFT code, r²SCAN single point (10 atoms, 144 k-points, spin-polarised, light settings): 89 s on 16 vCPUs (Intel Xeon).", "Our DFT code, r²SCAN relaxation (5 atoms, 320 k-points, 9 steps): 3.7 min on 4 vCPUs (Intel Xeon).", "Our DFT code, r²SCAN relaxation (5 atoms, 672 k-points, 7 steps): 74 s on 16 vCPUs (Intel Xeon).", "Our DFT code, r²SCAN single point with band energies (5 atoms, 384 k-points, bands at 286 k-points): 68 s on 4 vCPUs (Intel Xeon).", "Our DFT code, r²SCAN single point with density of states (5 atoms, 189 k-points, 1,512-point k-mesh for the density of states): 39 s on 4 vCPUs (Intel Xeon).", "Our DFT code, r²SCAN+SOC single point with density of states (5 atoms, 189 k-points, 1,512-point k-mesh for the density of states): 68 s on 16 vCPUs (AMD EPYC).", "Together these used 2.2 vCPU-hours."]}}